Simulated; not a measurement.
{"formula": "CrB", "space_group": "Pnma", "property": "magnetic ground state among collinear orders", "method": {"name": "r²SCAN", "program": "dft", "known_error": "On metals of V to Ni other than oxides and halides in our tests, it told rightly whether a magnet has a net moment or is an antiferromagnet in 82 of 96, made strong magnets' net moments 14% too large on average, and gave moments to 13 of 22 that have no magnetic order. Its competing phases and elements may have used any of our builds. Put on one zero, their energies agreed within 0.13 meV per atom in nine of ten, but about one magnetic run in fifty ended in another state."}, "notes": ["The moments are spins alone, and a site's is that within a sphere whose radius is about 0.4 of its atom's shortest bond.", "r²SCAN puts the magnetic metals Cr, Fe and Co too low in energy beside many of their compounds, so one that has been made can seem unstable, most of all where that element is among its competing phases.", "Plain r²SCAN's moments in the antiferromagnetic metals that we tested were about right where the measured ones are large, but 1 to 2 μB too high where those are about 2 μB or less. Plain r²SCAN also gives moments, small or large, to many metals that have no magnetic order."], "caution": "Some of these results are doubtful; see the notes after them.", "values": {"magnetic_order": "antiferromagnetic", "kind_of_order_is_decided_in_this_method": true, "net_moment_μB_per_formula_unit": 0.0, "site_moments_μB": {"Cr": [1.07, -1.07]}, "list_of_orders": [{"order": "the ground state's order (spins opposed in half of the Cr–Cr pairs at 2.62 Å, half at 2.67 Å, all at 2.95 Å, 1/3 at 4.14 Å and none at 4.17 Å)", "energy_meV_per_magnetic_atom": -14.6}, {"order": "spins opposed in half of the Cr–Cr pairs at 2.62 Å, half at 2.67 Å, half at 2.95 Å, half at 4.14 Å and none at 4.17 Å (0.8 μB on Cr)", "energy_meV_per_magnetic_atom": -8.2}, {"order": "spins opposed in half of the Cr–Cr pairs at 2.62 Å, half at 2.67 Å, all at 2.95 Å, none at 4.14 Å and all at 4.17 Å (0.7 μB on Cr)", "energy_meV_per_magnetic_atom": -4.0}, {"order": "spins opposed in all of the Cr–Cr pairs at 2.62 Å and all at 4.17 Å (0.7 μB on only half of the Cr)", "energy_meV_per_magnetic_atom": -1.9}, {"order": "parallel spins (0.6 μB on Cr)", "energy_meV_per_magnetic_atom": 0}]}, "structure": {"cell": {"a": 5.481, "b": 2.928, "c": 4.202}, "sites": [["Cr", "4c", 0.1753, 0.25, 0.1228], ["B", "4c", 0.035, 0.25, 0.6104]], "relaxed_in": "r²SCAN", "starting_structure": "a calculated one from the Alexandria database"}, "ground_state": {"method": "r²SCAN", "program": "dft", "energy_above_hull_meV_per_atom": 32}, "notes_on_the_results": {"notes": ["By their coarse meshes of k-points, the list's energies can be several meV off.", "The crystal lies 32 meV per atom above another structure of this formula, one from the Materials Project in space group I4_1/amd.", "Spins are opposed in half of the Cr–Cr pairs at 2.63 Å and in half at 2.69 Å.", "This is the lowest state found from 19 collinear starts. The list's distances and energies, per Cr, are from rougher runs with fewer k-points, on the structure relaxed from parallel spins. With the two compared states relaxed and with the full k-points, this state lies 20 meV per Cr below parallel spins. The list leaves out further states, from +0.2 up.", "In its magnetic order, a distortion strains the crystal by up to 0.3%, which is averaged out in the structure that is given."]}}